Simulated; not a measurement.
{"formula": "Mg3Ir4Al", "space_group": "P4/mmm", "property": "Mössbauer parameters", "of": {"nucleus": "193Ir"}, "method": {"name": "r²SCAN", "program": "dft", "known_error": "These runs use's own PAW data, which differ from the ground state's."}, "notes": ["Spin–orbit coupling is left out, which can move the gradients at and beside Ir. In our tests it moved some heavy elements' by next to nothing, and Bi's in Bi₂Se₃ by over half."], "caution": "Some of these results are doubtful; see the notes after them.", "values": {"sites": {"Ir1": {"isomer_shift_mm_per_s": -0.16, "quadrupole_splitting_mm_per_s": 0.19, "Vzz_1e21_V_per_m2": 1.21, "asymmetry": 0, "Vzz_axis": "along c"}, "Ir2": {"isomer_shift_mm_per_s": -0.38, "quadrupole_splitting_mm_per_s": 0.11, "Vzz_1e21_V_per_m2": 0.74, "asymmetry": 0, "Vzz_axis": "along c (towards a neighbouring Ir)"}}, "mean_isomer_shift_mm_per_s": -0.27}, "structure": {"cell": {"a": 3.04, "c": 12.444}, "sites": [["Mg", "1a", 0, 0, 0], ["Mg", "2g", 0, 0, 0.2538], ["Ir", "2h", 0.5, 0.5, 0.1279], ["Ir", "2h", 0.5, 0.5, 0.3846], ["Al", "1b", 0, 0, 0.5]], "relaxed_in": "r²SCAN", "starting_structure": "a calculated one from the Alexandria database"}, "ground_state": {"method": "r²SCAN", "program": "dft", "energy_above_hull_meV_per_atom": 57, "magnetic_order": "none"}, "notes_on_the_results": {"notes": ["The parameters are for atoms at rest. Velocities are for the γ ray of 73 keV. The splitting has the sign of eQVzz, for the ground level's tabulated quadrupole moment Q of +751 mb (Stone, IAEA, INDC(NDS)-0833, 2021). A site's number counts its element's sites in the structure's order.", "At Ir2, a coarser mesh of k-points changes the quadrupole splitting by 0.01 mm/s.", "By Löwdin's projections in the DFT code, Ir1's d orbitals hold 8.56 electrons, and dxy + dx²−y² − (dxz + dyz)/2 − dz² is −0.06, with z along the axis of Vzz; Ir2's d orbitals hold 8.36 electrons, and dxy + dx²−y² − (dxz + dyz)/2 − dz² is −0.02, with z along the axis of Vzz. These counts move charge from anions to cations, so they compare only between sites with like neighbours, and to about 0.03 electron. A positive imbalance makes Vzz more positive, but uneven p orbitals, which aren't counted, often outweigh it.", "The isomer shift is against Ir metal, from the density at the nucleus by a straight line that is fitted to the measured shifts of 7 sites. So few sites make the known error itself unsure, and five of them are complex ions, which we calculated in salts of our own choice."]}, "run_times": {"this_property": ["r²SCAN single point with electric field gradients (8 atoms, 3,528 k-points): 41 s on 4 vCPUs (Intel Xeon).", "r²SCAN single point with electric field gradients on a coarser k-mesh as a check (8 atoms, 1,734 k-points): 98 s on 4 vCPUs (Intel Xeon).", "r²SCAN single point (8 atoms, 768 k-points): 14 s on 4 vCPUs (AMD EPYC).", "Together these used 10 vCPU-minutes."]}}